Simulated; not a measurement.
{"formula": "Gd6CoCl10", "space_group": "P-1", "property": "altermagnetism and spin splitting", "method": {"name": "r²SCAN+rVV10", "program": "dft", "known_error": "Its classing of a given order agreed with a second analysis for all 137 antiferromagnets in our tests, so it is as sure as the calculated order and structure."}, "notes": ["The remaining notes are on the crystal's structure and ground state.", "Without a U, the gap in r²SCAN+rVV10 of a compound with moments on an open d shell can be several times too narrow.", "r²SCAN+rVV10 can choose the wrong magnetic order, or give one to a crystal that really has none."], "values": {"is_altermagnet": false, "largest_spin_moment_within_a_sphere_μB": 7.02}, "structure": {"cell": {"a": 7.076, "b": 8.819, "c": 8.661, "alpha": 110.09, "beta": 107.58, "gamma": 97.09}, "sites": [["Gd", "2i", 0.021, 0.9005, 0.6974], ["Gd", "2i", 0.1368, 0.7488, 0.0515], ["Gd", "2i", 0.3799, 0.1977, 0.1541], ["Co", "1a", 0, 0, 0], ["Cl", "2i", 0.0935, 0.8308, 0.3735], ["Cl", "2i", 0.1926, 0.6392, 0.7313], ["Cl", "2i", 0.2557, 0.4576, 0.0806], ["Cl", "2i", 0.3733, 0.2831, 0.4789], ["Cl", "2i", 0.4439, 0.0783, 0.8234]], "relaxed_in": "r²SCAN+rVV10", "starting_structure": "a calculated one from the Materials Project"}, "ground_state": {"method": "r²SCAN+rVV10", "program": "dft", "energy_above_hull_meV_per_atom": 0, "magnetic_order": "antiferromagnetic"}, "notes_on_the_results": {"notes": ["In the calculated order, Co spins are opposed in all of the Co–Co pairs at 7.08 Å and in all at 8.66 Å. In the calculated order, Gd spins are parallel out to 3.79 Å, and opposed in all of the Gd2–Gd2 pairs at 4.24 Å and in all of the Gd1–Gd1 pairs at 4.30 Å. An element's sites are numbered as they come in the structure. The real crystal's pattern can be another.", "It isn't an altermagnet, since a translation takes one spin's atoms to the other's, which makes the two spins' bands the same at every k-point. None of the orders that were searched is one."]}}